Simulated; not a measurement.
{"formula": "LiNbO3", "space_group": "R-3", "property": "spin–orbit splittings at the band edges", "method": {"name": "r²SCAN with spin–orbit coupling", "program": "dft", "known_error": "In our tests on 11 semiconductors with no atom heavier than tellurium, r²SCAN's split-off energies were typically 5% under the measured ones (in Carrier and Wei, arXiv:cond-mat/0403409), while its gaps are usually too narrow, and its spin splittings have had only one test against measurement (Sakano et al., arXiv:1205.3005)."}, "notes": ["The bands, and so the gap, were made self-consistent with spin–orbit coupling, with no atom moved.", "The crystal has an inversion, which with time reversal keeps every level twofold, so no band's spins are split.", "Coordinates of k are in the reciprocal axes of the conventional cell.", "The remaining notes are on the crystal's structure and ground state.", "A real form can lie above another if it is made at high pressure or temperature. DFT can also misrank two forms, as r²SCAN puts rutile above anatase, and hcp Co above bcc.", "In a wide-gap oxide of Ti, V, Nb, Ta, Mo or W, the gap in r²SCAN is typically 0 to 15% below the measured edge of absorption, by our tests."], "structure": {"cell": {"a": 5.209, "c": 14.219}, "sites": [["Li", "6c", 0, 0, 0.1433], ["Nb", "6c", 0, 0, 0.3562], ["O", "18f", 0.029, 0.3173, 0.2556]], "relaxed_in": "r²SCAN", "starting_structure": "a measured one from the Crystallography Open Database"}, "values": {"r²SCAN_gap_without_the_coupling_eV": 4.42, "r²SCAN_gap_with_the_coupling_eV": 4.42, "valence_top_at": "near k = (0.53, −0.48, 0.35)", "conduction_bottom_at": "near k = (0.02, 0.47, 0.43)", "valence_spin_splitting_meV": 0, "valence_spin_splitting_coefficient_α_eV_Å": 0, "conduction_spin_splitting_meV": 0, "conduction_spin_splitting_coefficient_α_eV_Å": 0}, "measured": ["Measured on LiNbO3 (trigonal, R3c): band gap 4.2 eV (single crystal).", "Measured on LiNbO3 (R3c): band gap 3.9 eV.", "Measured on LiNbO3 (R3c): optical gap 3.7 eV (single crystal)."], "ground_state": {"method": "r²SCAN", "program": "dft", "energy_above_hull_meV_per_atom": 31, "magnetic_order": "none"}, "notes_on_the_results": {"notes": ["Without the coupling, neither edge is a threefold level that lies clear of the other bands, so no split-off energy is given.", "The remaining notes are on the crystal's structure and ground state.", "The crystal lies 31 meV per atom above another structure of this formula, a measured one (COD 2101175) in space group R3c."]}, "run_times": {"this_property": ["r²SCAN+SOC single point with band energies (10 atoms, 98 k-points, with a search for the band edges): 52 s on 16 vCPUs (AMD EPYC)."]}}